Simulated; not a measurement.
{"formula": "TaFeP", "space_group": "Pnma", "property": "electron–phonon coupling and superconductivity", "method": {"name": "Harmonic phonons and their coupling to the electrons by linear response in PBEsol, with spin–orbit coupling, and then the isotropic Eliashberg equations, with an assumed μ* of 0.13, the conventional value (arXiv:cond-mat/9604124), which we take at the phonons' root mean square energy", "program": "dft", "known_error": "In our tests on 11 heavy superconductors it gave 0.4 to 3.4 times the measured transition temperatures, and typically 0.8 times."}, "notes": ["The mesh of phonons stands for a supercell 12 Å wide. The electrons' smearing of 0.4 eV, with which the phonons were calculated, can hide a weak charge-density wave. For the sums over the Fermi surface, the phonons and their coupling were interpolated onto a much denser mesh.", "A transition temperature of zero means that none was found down to 0.1 K.", "It's in PBEsol since we don't run r²SCAN's linear response with spin–orbit coupling."], "caution": "Some of these results are doubtful; see the notes after them.", "structure": {"cell": {"a": 6.08, "b": 3.568, "c": 6.877}, "sites": [["Ta", "4c", 0.0206, 0.25, 0.1769], ["Fe", "4c", 0.141, 0.25, 0.5636], ["P", "4c", 0.278, 0.25, 0.8817]], "relaxed_in": "r²SCAN", "starting_structure": "a calculated one from the Materials Project"}, "values": {"electron_phonon_coupling_lambda": 0.14, "lambda_by_the_element_that_moves": {"Ta": 0.05, "Fe": 0.06, "P": 0.03}, "three_lowest_branches_share_of_lambda_percent": 10, "most_strongly_coupled_share_of_the_zone_that_gives_half_of_lambda_percent": 23, "superconducting_temperature_K": 0.0, "superconducting_temperature_at_other_mu_star_K": {"0.10": 0, "0.16": 0}, "superconducting_temperature_anisotropic_K": 0.0, "sommerfeld_coefficient_with_phonon_enhancement_mJ_per_K2_per_mol_of_formula_units": 2.0, "states_of_both_spins_at_fermi_level_per_eV_per_atom": 0.25, "plasma_energy_eV": 1.7, "root_mean_square_fermi_speed_1e6_m_per_s": 0.24, "coupling_weighted_logarithmic_mean_phonon_energy_meV": 25, "coupling_weighted_root_mean_square_phonon_energy_meV": 31, "lambda_times_mean_square_phonon_energy_meV2": 130, "phonon_energy_below_which_half_of_lambda_lies_meV": 27, "highest_phonon_energy_meV": 56}, "ground_state": {"method": "r²SCAN", "program": "dft", "energy_above_hull_meV_per_atom": 0, "magnetic_order": "none"}, "notes_on_the_results": {"notes": ["The values aren't for the structure given, but for the one to which it relaxes again in PBEsol without spin–orbit coupling, where its volume is 0.8% smaller.", "With an eighth of the points on the mesh for the Fermi surface, λ comes out within 1%. The full mesh's density of states is within 3% of the converged one. The phonons' own mesh wasn't refined. At q = (0, 0, 0.5), q = (0, 0.5, 0.5), q = (0.5, 0, 0) and q = (0.5, 0.5, 0) in the reciprocal axes of the cell that is given, where a distortion would double the primitive cell, the phonons are merely interpolated, so an instability there could be missed."]}, "run_times": {"this_property": ["PBEsol single point, 2 runs (12 atoms): 5 s (60 k-points) and 9 s (588 k-points) on 4 vCPUs (AMD EPYC 9R45).", "PBEsol relaxation (12 atoms, 270 k-points, 6 steps): 27 s on 4 vCPUs (Intel Xeon 6975P-C).", "PBEsol+SOC DFPT electron–phonon coupling with its ground state, Boltzmann resistivity and Eliashberg equations (12 atoms, 216 k-points, 8-point q-mesh, 4,096-point fine k- and q-mesh): 4.1 h on 60 vCPUs (Intel Xeon).", "Together these used 248 vCPU-hours."]}}